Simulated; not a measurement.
{"formula": "FeGe", "space_group": "P2_13", "property": "the elastic constants, and the bulk, shear and Young's moduli, in HSE06+D3", "method": {"name": "small strains in HSE06, starting from the crystal as relaxed in HSE06+D3", "program": "dft", "run_in": "HSE06+D3", "as_run": ["There are no reliable elastic constants in HSE06+D3. By its stresses some strain costs next to nothing, or lowers the energy. That shows little in a magnet with next to no gap, since in our tests this calculation made 3 of 14 such crystals seem unstable, bcc Fe and fcc Ni among them."], "in_general": "The crystal is relaxed in HSE06, with D3 dispersion if its ground state is in HSE06+D3 or has layers, chains or molecules, and strained slightly along each independent direction, in its magnetic order. Each cell's atoms are relaxed on a coarse k-mesh, and r²SCAN's change of stress on a fine one corrects for that, except in magnetic, correlated or nearly gapless insulators. The moduli are Hill's means at 0 K. The DFT code relaxes the crystal and each strained cell's atoms, and gives the stresses. Our own scripts combine them and fit the constants.", "caveats": ["Those differ slightly, which adds to the error of any difference between the runs, and can by itself fail a check."]}, "caution": "Some of these results are doubtful; see the notes after them.", "values": {"bulk_modulus_in_HSE06+D3_in_GPa": null, "shear_modulus_in_HSE06+D3_in_GPa": null, "Young's_modulus_in_HSE06+D3_in_GPa": null}, "structure": {"cell": {"a": 4.721}, "sites": [["Fe", "4a", 0.1153, 0.1153, 0.1153], ["Ge", "4a", 0.4037, 0.4037, 0.4037]], "relaxed_in": "HSE06+D3", "starting_structure": "a measured one from the Crystallography Open Database"}, "notes_on_the_results": {"notes": ["There are no reliable elastic constants in HSE06+D3. By its stresses some strain costs next to nothing, or lowers the energy. That shows little in a magnet with next to no gap, since in our tests this calculation made 3 of 14 such crystals seem unstable, bcc Fe and fcc Ni among them.", "A linear fit to the stresses all the same gives, in GPa, C₁₁ = 220, C₁₂ = 91.3, C₄₄ = −4.3 (atoms relaxed under strains of about 2%). By those the crystal would be mechanically unstable. These numbers may be far off, and don't count as results."]}, "run_times": {"this_calculation": ["r²SCAN+rVV10 relaxation in a fixed cell for the elastic constants, 3 runs (8 atoms, 14×14×14 k-mesh, spin-polarised): from 90 s (3 steps) to 16 min (5 steps) on 16 vCPUs (AMD EPYC), summing to 30 min.", "HSE06+D3 relaxation in a fixed cell for the elastic constants, 3 runs (8 atoms, 108 k-points, spin-polarised): from 2.6 min (4 steps) to 40 min (8 steps) on 16 vCPUs, summing to 60 min.", "r²SCAN+rVV10 single point for the elastic constants, 3 runs (8 atoms, 108 k-points, spin-polarised): 12 to 26 s each on 4 vCPUs (Intel Xeon), summing to 63 s.", "r²SCAN+rVV10 single point for the elastic constants, 2 runs (8 atoms, 250 k-points, spin-polarised): 17 s each on 16 vCPUs (Intel Xeon).", "r²SCAN+rVV10 single point for the elastic constants, 3 runs (8 atoms, 14×14×14 k-mesh, spin-polarised): 93 s to 6.2 min each on 16 vCPUs, summing to 14 min.", "HSE06+D3 single point for the elastic constants, 2 runs (8 atoms, 250 k-points, spin-polarised): 4.6 to 6.9 min each on 16 vCPUs (AMD EPYC).", "Together these used 31 vCPU-hours."]}}